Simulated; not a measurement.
{"series": "CH3CH2I* → C2H5* + I* on Ir(111)", "what_changes": "the layer that covers the face", "about": "These values are gathered from the members' own records, and the series may have further members that aren't given here. A pair of members is compared in the methods that have both. The methods disagree on it if two put it in opposite orders, each by more than any stated margin, and it's otherwise too close to tell if one is within that margin. Signs are counted likewise. A percentage is null where the mean size is within the margin. Agreement between methods doesn't show that they're right.", "quantities": [{"quantity": "the top above the free molecule, in eV", "methods_and_checks": ["Plane-wave PAW DFT. rev-vdW-DF2 made the structures and vibrations, from starts that learned potentials proposed, and r²SCAN+rVV10, optB88-vdW and RPBE are single points on those structures. optB88-vdW is close kin to rev-vdW-DF2, so their agreement shows little. RPBE has no dispersion, so it binds large fragments too weakly, to the slab and to each other. A star marks what is adsorbed. Energies are electronic, with no zero-point energy unless they say so. PET-MAD ran with D3 dispersion. A covered cell keeps its whole layer, and no barrier to getting through that is counted. Against 15 barriers of small molecules on Ru, Rh, Ir and NiAl, derived from measurements (three are those of functionals that match molecular beams, one of them RPBE), the mean absolute error was 0.41 eV (46% of the mean size) in rev-vdW-DF2, 0.50 (55%) in r²SCAN+rVV10, 0.35 (39%) in optB88-vdW and 0.16 (18%) in RPBE. On average rev-vdW-DF2 put the 7 from the gas 0.56 eV (77%) too low, the 5 splittings on the surface 0.29 eV (31%) too low and the 3 recombinations 0.28 eV (22%) too high. In rev-vdW-DF2, 29 differences between them of over 0.2 eV (0.87 on average) were 58% off, and 86% had the right sign. So rev-vdW-DF2 missed our pass mark (0.2 eV and 25%, with differences under 50% off and 85% right in sign). RPBE met it. Trends between faces are barely tested. No measured case had a halogen, a precursor or a large ligand, or was on Mo or a silicide. That check is of clean faces. Among spectators only two values were checked, water's binding among O on Ru and CO's barrier to burning among O on Rh (with 0.44 of a layer, against the measured 0.5), and the mean absolute error was 0.18 eV (20% of the mean size) in rev-vdW-DF2, 0.33 (37%) in r²SCAN+rVV10, 0.18 (21%) in optB88-vdW and 0.27 (30%) in RPBE. These are too few for a pass."], "members": [{"member": "none", "rev-vdW-DF2": -0.96, "optB88-vdW": -0.9, "RPBE": 0.13}, {"member": "(Cp)*, 3 in the cell, or 1.9 a nm² (Cp is cyclopentadienyl, C5H5)", "note": "Its own record lists doubts. ", "rev-vdW-DF2": -0.64, "r²SCAN+rVV10": -0.85, "optB88-vdW": -0.62, "RPBE": 0.64}, {"member": "(EtCp)*, 3 in the cell, or 1.9 a nm² (EtCp is ethylcyclopentadienyl, C7H9)", "note": "Its own record lists doubts.", "rev-vdW-DF2": -0.58, "r²SCAN+rVV10": -0.76, "optB88-vdW": -0.59, "RPBE": 0.49}, {"member": "(MeCp)*, 3 in the cell, or 1.9 a nm² (MeCp is methylcyclopentadienyl, C6H7)", "note": "Its own record lists doubts.", "rev-vdW-DF2": -0.56, "r²SCAN+rVV10": -0.75, "optB88-vdW": -0.58, "RPBE": 0.85}, {"member": "hfac*, 3 in the cell, or 1.9 a nm² (hfac is hexafluoroacetylacetonate, C5HO2F6)", "note": "Its own record lists doubts.", "rev-vdW-DF2": -0.92, "r²SCAN+rVV10": -1.22, "optB88-vdW": -0.98, "RPBE": 0.74}, {"member": "Me-amd*, 4 in the cell, or 2.5 a nm² (Me-amd is N,N'-dimethylacetamidinate, C4H9N2)", "note": "Its own record lists doubts.", "rev-vdW-DF2": -0.33, "r²SCAN+rVV10": -0.55, "optB88-vdW": -0.36, "RPBE": 1.44}, {"member": "CH2CHCH2*, 3 in the cell, or 2.9 a nm²", "note": "Its own record lists doubts. ", "rev-vdW-DF2": -0.28, "r²SCAN+rVV10": -0.54, "optB88-vdW": -0.19, "RPBE": 1.46}, {"member": "PF3*, 3 in the cell, or 2.9 a nm²", "note": "Its own record lists doubts.", "rev-vdW-DF2": -0.59, "r²SCAN+rVV10": -0.79, "optB88-vdW": -0.62, "RPBE": 0.76}, {"member": "acac*, 5 in the cell, or 3.1 a nm² (acac is acetylacetonate, C5H7O2)", "note": "Its own record lists doubts. ", "r²SCAN+rVV10": 0.2, "optB88-vdW": 0.64, "RPBE": 2.82}, {"member": "I*, 5 in the cell, or 4.8 a nm²", "note": "Its own record lists doubts.", "rev-vdW-DF2": -0.27, "r²SCAN+rVV10": -0.42, "optB88-vdW": -0.32, "RPBE": 1.21}, {"member": "CO*, 8 in the cell, or 7.8 a nm²", "note": "Its own record lists doubts. ", "rev-vdW-DF2": 0.0, "r²SCAN+rVV10": -0.3, "optB88-vdW": 0.04, "RPBE": 2.02}, {"member": "Cl*, 8 in the cell, or 7.8 a nm²", "note": "Its own record lists doubts. ", "r²SCAN+rVV10": 1.27, "optB88-vdW": 1.15, "RPBE": 2.92}, {"member": "F*, 12 in the cell, or 11.6 a nm²", "note": "Its own record lists doubts.", "rev-vdW-DF2": -1.95, "r²SCAN+rVV10": -2.3, "optB88-vdW": -2.03, "RPBE": -0.55}]}]}